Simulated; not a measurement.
{"formula": "Ca3PdAl3", "space_group": "C2/m", "property": "orbital make-up of the electronic states", "method": {"name": "r²SCAN, with Löwdin's projections of the states", "program": "our DFT code", "known_error": "In our tests on 61 crystals, our DFT code and VASP agreed within 0.05 eV on a centre and 1 point on a share nine times in ten, but another choice of orbitals often changes a share by 10 to 60% of itself, and typically moves a centre by 0.1 eV, or by 0.3 for an early metal's d and 0.7 for a metal's p."}, "notes": ["Our DFT code projects the states on free atoms' orbitals, made orthogonal by Löwdin's method, and our own script averages over energy, so counts and shares are approximate.", "A shell's centre is the mean energy of the middle 80% of its filled states, over all its element's atoms, and its marks are the means around their 10% and 90% points. Its count includes its share of the bonds, so a formally empty shell has one too.", "Energies are from the Fermi level, and states are counted down to −12 eV, or −17 for Al 3p. A shell may have gaps between its marks, so its centre is a mean and needn't be a level. Weight in a distant band can pull a mark far out, and the centre too.", "Densities of states are of both spins, and are converged to about 5%, except beside narrow peaks and in dips. Those at the Fermi level are averaged over about 0.1 eV, so beside a steep edge they take in its tail.", "The rest of the states lies in shells that aren't named, such as most elements' outer s, or in no orbital, as between the atoms. Most metals' empty p shells aren't projected on, so their neighbours' counts and shares take in part of that weight.", "The empty d shell of Ca is projected on for the shares, and not for the counts.", "The d shell of Ca is wide enough to take in part of the neighbours' states, so its weight at the Fermi level can be too high."], "structure": {"cell": {"a": 11.526, "b": 4.123, "c": 15.475, "beta": 108.1}, "sites": [["Ca", "4i", 0.0089, 0, 0.3864], ["Ca", "4i", 0.1177, 0, 0.9227], ["Ca", "4i", 0.2467, 0, 0.2346], ["Pd", "4i", 0.2775, 0, 0.6193], ["Al", "4i", 0.3146, 0, 0.4631], ["Al", "4i", 0.4031, 0, 0.9224], ["Al", "4i", 0.4638, 0, 0.7655]], "relaxed_in": "r²SCAN", "starting_structure": "a calculated one from the Alexandria database"}, "values": {"filled_shells": {"Pd 4d": {"electrons_per_atom": 9.5, "centre_eV": -3.67, "lower_mark_eV": -4.7, "upper_mark_eV": -2.7}, "Al 3p": {"electrons_per_atom": 2.7, "centre_eV": -1.9, "lower_mark_eV": -4.8, "upper_mark_eV": -0.3}}, "states_at_the_fermi_level_per_eV_per_atom": 0.54, "mean_states_per_eV_per_atom_in_ranges_from_the_fermi_level": {"−1.5 to 0 eV": 0.55, "−0.3 to 0 eV": 0.49, "0 to 0.3 eV": 0.59, "0 to 1.5 eV": 0.61}, "shares_at_the_fermi_level_percent": {"Al 3p": 48, "Ca 3d": 34, "Pd 4d": 4, "the rest": 14}, "states_at_the_fermi_level_per_eV_per_atom_of_its_element": {"Ca 3d": 0.42, "Pd 4d": 0.15, "Al 3p": 0.61}}, "ground_state": {"method": "r²SCAN", "program": "our DFT code", "energy_above_hull_meV_per_atom": 66, "magnetic_order": "none"}, "notes_on_the_results": {"notes": ["Within 1.5 eV of the Fermi level the density of states, per eV and atom and averaged over about 0.1 eV, is highest (0.76) at +1.10 eV. Within 1.5 eV of the Fermi level it is lowest (0.43) at the lower end of that range."]}, "run_times": {"this_property": ["Our DFT code, r²SCAN single point with density of states, 2 runs (14 atoms, 9×9×9 k-mesh, 17×17×17 k-mesh for the density of states): 3.2 to 3.8 min each on 16 vCPUs (AMD EPYC).", "Of these, the runs added for the analysis of the shells (methods run: r²SCAN) used 61 vCPU-minutes.", "Of these, the runs added for the analysis of the Fermi level (methods run: r²SCAN) used 51 vCPU-minutes.", "A calculation may also rest on runs that weren't added for it."]}}